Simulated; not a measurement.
{"formula": "Sr2Ag2NpS5", "space_group": "C2/m", "property": "electric field gradients and quadrupole couplings", "method": {"name": "r²SCAN", "program": "dft", "known_error": "In our tests on 74 crystals, none a known magnet or with a U, 83 quadrupole couplings lay typically 10% from the measured ones, but small ones can be far off, and in four salts with nearly degenerate d orbitals Fe's Mössbauer splittings were mostly 1.6 to 3 times too large."}, "notes": ["The gradients are for atoms at rest. Vzz is the tensor's principal value of largest size. A coupling is the size of eQVzz/h, for the isotope's tabulated quadrupole moment Q (Stone, IAEA, INDC(NDS)-0833, 2021). A site's number counts its element's sites in the structure's order.", "Spin–orbit coupling is left out, which can move the gradients at and beside Np. In our tests it moved some heavy elements' by next to nothing, and Bi's in Bi₂Se₃ by over half.", "The gradients are those of the magnetic state, whose order, uneven filling of the orbitals or slight distortion can give a site a gradient or an asymmetry that the structure's symmetry forbids. Where it makes a site's atoms differ, the largest is given. An NQR line leaves out the hyperfine field of that order, which would split it.", "The remaining notes are on the crystal's structure and ground state.", "A partly filled 5f shell has several states in r²SCAN, and a calculation can end in one that is up to 0.1 eV per atom above the lowest, with another gap and another ranking of the magnetic orders.", "The ground state's moments on neptunium are the spins alone, without the orbital moments that spin–orbit coupling brings. The real moments on neptunium, and their order, may be quite different, or they may vanish.", "r²SCAN puts the filled 5f levels of neptunium too high and the empty ones too low, so the real gap may be much wider than r²SCAN's.", "r²SCAN can choose the wrong magnetic order, or give one to a crystal that really has none."], "caution": "Some of these results are doubtful; see the notes after them.", "values": {"sites": {"Ag": {"Vzz_1e21_V_per_m2": 7.74, "asymmetry": 0.59}, "Sr": {"Vzz_1e21_V_per_m2": 3.82, "asymmetry": 0.21, "isotope": "87Sr", "quadrupole_coupling_size_MHz": 28.2, "highest_NQR_line_MHz": 4.68}, "Np": {"Vzz_1e21_V_per_m2": null}, "S1": {"Vzz_1e21_V_per_m2": 8.84, "asymmetry": 0.03, "Vzz_axis": "towards a neighbouring Ag", "isotope": "33S", "quadrupole_coupling_size_MHz": 14.8, "highest_NQR_line_MHz": 7.42}, "S2": {"Vzz_1e21_V_per_m2": -3.05, "asymmetry": 0.51, "Vzz_axis": "towards a neighbouring Np", "isotope": "33S", "quadrupole_coupling_size_MHz": 5.12, "highest_NQR_line_MHz": 2.67}, "S3": {"Vzz_1e21_V_per_m2": 1.46, "asymmetry": 0.56, "Vzz_axis": "towards a neighbouring Ag", "isotope": "33S", "quadrupole_coupling_size_MHz": 2.45, "highest_NQR_line_MHz": 1.29}}}, "structure": {"cell": {"a": 13.59, "b": 4.064, "c": 9.982, "beta": 120.72}, "sites": [["Ag", "4i", 0.407, 0, 0.6629], ["Sr", "4i", 0.1616, 0, 0.7298], ["Np", "2a", 0, 0, 0], ["S", "2d", 0, 0.5, 0.5], ["S", "4i", 0.1808, 0, 0.2871], ["S", "4i", 0.3901, 0, 0.063]], "relaxed_in": "r²SCAN", "starting_structure": "a calculated one, made by putting other elements into a structure from the Materials Project or the Crystallography Open Database and relaxing it with the learned potential PET-OMat"}, "ground_state": {"method": "r²SCAN", "program": "dft", "energy_above_hull_meV_per_atom": 0, "magnetic_order": "antiferromagnetic", "kind_of_order_is_decided_in_this_method": false}, "notes_on_the_results": {"notes": ["In 10²¹ V/m², Vzz comes out as −16.2 (asymmetry 0.88) at Np. That isn't given as a value, since the f shell may be partly filled, and this calculation can't be relied on for which of its orbitals are filled.", "By Löwdin's projections, S1's p orbital along the axis of Vzz holds 1.56 electrons, and the two across it 1.68 each on average; S2's p orbital along the axis of Vzz holds 1.56 electrons, and the two across it 1.60 each on average; S3's p orbital along the axis of Vzz holds 1.59 electrons, and the two across it 1.56 each on average. These counts move charge from anions to cations, so they compare only between sites with like neighbours, and to about 0.03 electron. In our tests an imbalance of under 0.2 electron followed the gradient poorly.", "Where the asymmetry is near 1, Vzz's sign and axis say little.", "The remaining notes are on the crystal's structure and ground state.", "The magnetic order is undecided, since the lowest states are too close to rank with confidence.", "The gap depends on the order: in r²SCAN and on the same k-points, another state, with a net moment of 3.0 μB per formula unit, has a gap that is 0.08 eV narrower."]}, "run_times": {"this_property": ["r²SCAN single point with electric field gradients (20 atoms, 96 k-points, spin-polarised): 81 s on 16 vCPUs (Intel Xeon).", "r²SCAN single point (20 atoms, 96 k-points, spin-polarised): 40 s on 16 vCPUs (AMD EPYC).", "Together these used 32 vCPU-minutes."]}}